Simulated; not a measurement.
{"formula": "Mn3Pd12Sn", "space_group": "P4/mmm", "property": "plasma frequency and Fermi velocity", "method": {"name": "r²SCAN", "program": "The DFT code and BoltzTraP2 26.3.1", "known_error": "In our tests on 28 metals, its plasma frequencies missed the measured ones by 13% in the median and were mostly too high, most of all in the magnets Fe and FeSn, at 1.7 and 2.6 times the measured."}, "notes": ["BoltzTraP2 interpolated the bands from 10008 irreducible k-points. The sums over the Fermi surface are at 300 K, without spin–orbit coupling. The plasma frequency is Drude's, unscreened. All electrons are taken to have one mean free path λ, which isn't calculated. Correlations that make electrons heavier are left out.", "These are the figures of the magnetic order that is given, and can change much with that order.", "The remaining notes are on the crystal's structure and ground state.", "r²SCAN can give a metal moments that are too large, or that the real one lacks, and can choose the wrong order."], "values": {"plasma_frequency_eV": 4.24, "rms_fermi_velocity_1e5_m_per_s": 3.6, "resistivity_times_mean_free_path_1e-16_ohm_m2": 12.2, "lowest_plasma_frequency_eV": 3.85, "highest_plasma_frequency_eV": 4.42, "resistivity_times_mean_free_path_along_best_axis_1e-16_ohm_m2": 11.1, "resistivity_times_mean_free_path_along_worst_axis_1e-16_ohm_m2": 15.2, "spin_polarisation_of_current_percent": 18}, "structure": {"cell": {"a": 3.933, "c": 15.67}, "sites": [["Mn", "1a", 0, 0, 0], ["Mn", "2g", 0, 0, 0.2467], ["Pd", "1c", 0.5, 0.5, 0], ["Pd", "1d", 0.5, 0.5, 0.5], ["Pd", "2h", 0.5, 0.5, 0.2466], ["Pd", "4i", 0, 0.5, 0.1231], ["Pd", "4i", 0, 0.5, 0.3705], ["Sn", "1b", 0, 0, 0.5]], "relaxed_in": "r²SCAN", "starting_structure": "a calculated one from the Alexandria database"}, "ground_state": {"method": "r²SCAN", "program": "dft", "energy_above_hull_meV_per_atom": 10, "magnetic_order": "ferromagnetic"}, "notes_on_the_results": {"notes": ["The plasma frequency is 4.42 eV in the ab plane and 3.85 along c, with a root mean square of 4.24.", "The resistivity times λ is 11.1 × 10⁻¹⁶ Ω m² in the ab plane and 15.2 along c, with a harmonic mean of 12.2.", "The mean plasma frequency is 3.25 eV for the majority spin and 2.72 eV for the minority spin, which add in squares. In these sums the two spins have 0.28 and 0.52 states per eV and atom, with root-mean-square velocities of 4.64 and 2.87 × 10⁵ m/s. With one relaxation time, the current's spin polarisation is 18%, in favour of the majority spin."]}, "run_times": {"this_property": ["r²SCAN single point with band energies, 78 runs (16 atoms, 1,152 k-points, spin-polarised): from 51 s (bands at 225 k-points) to 2.9 min (bands at 256 k-points) on 16 vCPUs, summing to 2.0 h.", "BoltzTraP2, band interpolation and Boltzmann transport, 5 runs (16 atoms, 24 bands): from 6 s (44 irreducible k-points) to 30 s (1,377 irreducible k-points) on 4 vCPUs (Intel Xeon), summing to 69 s.", "BoltzTraP2, band interpolation and Boltzmann transport, 2 runs (16 atoms, 24 bands): 87 s (3,750 irreducible k-points) and 9.4 min (10,008 irreducible k-points) on 32 vCPUs (AMD EPYC).", "Together these used 38 vCPU-hours."]}}